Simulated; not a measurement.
{"formula": "V4Cr3", "space_group": "Cm", "property": "altermagnetism and spin splitting", "method": {"name": "r²SCAN", "program": "dft", "known_error": "Its classing of a given order agreed with a second analysis for all 137 antiferromagnets in our tests, so it is as sure as the calculated order and structure."}, "notes": ["The remaining notes are on the crystal's structure and ground state.", "r²SCAN puts the magnetic metals Cr, Fe and Co too low in energy beside many of their compounds, so one that has been made can seem unstable, most of all where that element is among its competing phases.", "r²SCAN can give a metal moments that are too large, or that the real one lacks, and can choose the wrong order."], "values": {"is_altermagnet": false, "largest_spin_moment_within_a_sphere_μB": 1.64}, "structure": {"cell": {"a": 9.279, "b": 2.93, "c": 6.598, "beta": 98.26}, "sites": [["V", "2a", 0, 0, 0], ["V", "2a", 0.1389, 0, 0.4288], ["V", "2a", 0.28, 0, 0.848], ["V", "2a", 0.7199, 0, 0.1436], ["Cr", "2a", 0.4273, 0, 0.2858], ["Cr", "2a", 0.5672, 0, 0.7114], ["Cr", "2a", 0.8582, 0, 0.5683]], "relaxed_in": "r²SCAN", "starting_structure": "a calculated one from the Alexandria database"}, "ground_state": {"method": "r²SCAN", "program": "dft", "energy_above_hull_meV_per_atom": 42, "magnetic_order": "antiferromagnetic"}, "notes_on_the_results": {"notes": ["In the calculated order, spins are opposed in all of the Cr2–Cr3 pairs at 2.50 Å and in all of the Cr2–V3 pairs at 2.52 Å. An element's sites are numbered as they come in the structure. The real crystal's pattern can be another.", "It isn't an altermagnet, since a translation takes one spin's atoms to the other's, which makes the two spins' bands the same at every k-point. None of the orders that were searched is one."]}}